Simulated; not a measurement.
{"formula": "La2Mn2Ge2C", "space_group": "C2/m", "property": "magnetic ground state among collinear orders", "method": {"name": "r²SCAN", "program": "dft", "known_error": "On metals of V to Ni other than oxides and halides in our tests, it told rightly whether a magnet has a net moment or is an antiferromagnet in 82 of 96, made strong magnets' net moments 14% too large on average, and gave moments to 13 of 22 that have no magnetic order. Its competing phases and elements may have used any of our builds. Put on one zero, their energies agreed within 0.13 meV per atom in nine of ten, but about one magnetic run in fifty ended in another state."}, "notes": ["The moments are spins alone, and a site's is that within a sphere whose radius is about 0.4 of its atom's shortest bond.", "Plain r²SCAN's moments in the antiferromagnetic metals that we tested were about right where the measured ones are large, but 1 to 2 μB too high where those are about 2 μB or less. Plain r²SCAN also gives moments, small or large, to many metals that have no magnetic order."], "caution": "Some of these results are doubtful; see the notes after them.", "structure": {"cell": {"a": 11.475, "b": 4.175, "c": 7.408, "beta": 129.23}, "sites": [["La", "4i", 0.4369, 0, 0.7114], ["Mn", "4i", 0.1978, 0, 0.0828], ["Ge", "4i", 0.1499, 0, 0.6906], ["C", "2a", 0, 0, 0]], "relaxed_in": "r²SCAN", "starting_structure": "a calculated one from the Alexandria database"}, "values": {"magnetic_order": "antiferromagnetic", "kind_of_order_is_decided_in_this_method": true, "net_moment_μB_per_formula_unit": 0.0, "site_moments_μB": {"Mn": [2.95, -2.95]}, "list_of_orders": [{"order": "the ground state's order (spins opposed in all of the Mn–Mn pairs at 3.03 Å, all at 3.88 Å and all at 5.66 Å)", "energy_meV_per_magnetic_atom": -216}, {"order": "spins opposed in all of the Mn–Mn pairs at 3.03 Å, all at 3.88 Å and none at 5.66 Å", "energy_meV_per_magnetic_atom": -153}, {"order": "spins opposed in none of the Mn–Mn pairs at 3.03 Å, all at 3.88 Å and none at 5.66 Å", "energy_meV_per_magnetic_atom": -99}, {"order": "spins opposed in all of the Mn–Mn pairs at 3.03 Å, none at 3.88 Å and all at 5.66 Å", "energy_meV_per_magnetic_atom": -93}, {"order": "parallel spins", "energy_meV_per_magnetic_atom": 0}]}, "ground_state": {"method": "r²SCAN", "program": "dft", "energy_above_hull_meV_per_atom": 0}, "notes_on_the_results": {"notes": ["By their coarse meshes of k-points, the list's energies can be several meV off.", "Spins are opposed in all of the Mn–Mn pairs at 3.03 Å and in all at 3.88 Å. The spins form alternating (1 0 −1) layers, 1.7 to 2.0 Å apart.", "This is the lowest state found from 18 collinear starts. The list's distances and energies, per Mn, are from rougher runs with fewer k-points, on one structure close to the final one. With the two compared states relaxed and with the full k-points, this state lies 171 meV per Mn below parallel spins. The list leaves out further states, from +15.9 up."]}}